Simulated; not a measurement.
{"material": "Ni₃Sb with Zn on 3 of 6 Sb sites", "family": "alloyed compounds of solder joints and wire bonds", "design": {"compound": "Ni3Sb", "pad_additive": "none", "pad_percent": 10, "solder_additive": "Zn", "solder_percent": 50}, "formula": "Ni6SbZn", "started_from": "a measured structure of the plain compound (Zeitschrift für Metallkunde 50, 442, 1959; Crystallography Open Database 1537947)", "space_group_of_that_start": "Pmmn", "method": "r²SCAN, at 0 K, with the cell and atoms relaxed and without spin–orbit coupling", "check_against_measurements": {"summary": "For plain compounds the change of volume passed its check against diffraction, where differences between two missed by 1.6 percentage points (root mean square, 106 crystals), or 2.1 for those of Fe and Co (19). So did an additive's effect on it in alloys without Fe or Co, missing by 0.8 in 10 series. The heat was compared with calorimetry on 52 crystals, and on 11 additions, whose effects it missed by 3.7 kJ for each mole of atoms, against a bar of 2.5, and the energy above rivals is unchecked.", "properties": {"change of volume": {"bar": "missed, with an error in an additive's effect of 1.01 percentage points in alloys with Fe or Co, the only ones that missed, against a bar of 1 and 1.7 for predicting no change", "least_change_taken_as_resolved": "2.2 percentage points"}, "heat of reaction": {"bar": "missed, with an error in a change of 11 kJ for each mole of atoms, against a bar of 8 and 27 for predicting no change", "least_change_taken_as_resolved": "11.1 kJ/mol of atoms"}}}, "warnings": "The compound is in the lowest of the ordered structures that were tried, which isn't always the one that is known, and it may form only when hot or under pressure. Most measured compounds of Cu, Ni, Fe and Co give out more heat than is calculated, so a positive heat needn't mean that one doesn't form. The rivals are the elements and a list of binary compounds, calculated in the same way, with no solid solutions or ternary compounds. Phonons aren't tested.", "volume_change_on_forming_from_the_solid_elements_percent": -13.92, "heat_of_formation_kJ_per_mole_of_atoms": -9.33, "energy_above_its_rivals_kJ_per_mole_of_atoms": 2.94, "rivals_lowest_mixture_by_shares_of_the_atoms": {"Ni": 0.5, "NiSb": 0.25, "NiZn": 0.25}, "largest_move_of_an_atom_on_relaxing_angstrom": 0.1, "largest_strain_of_the_cells_shape_percent": 0.3, "passes_the_test_of_stability": true, "test_of_stability": "On relaxing, no atom moves by over 0.6 Å and the cell's shape strains by at most 12%. The crystal also lies at most 5 kJ for each mole of atoms above its rivals, or, if the compound without additives already lies above its own rivals, at most 5 kJ more than that.", "volume_cubic_angstrom_per_atom": 11.742, "density_g_per_cm3": 9.533, "structure_before_relaxing": {"cell_angstrom": [[4.1545, 0.0, 0.0], [0.0, 5.1678, 0.0], [0.0, 0.0, 4.3719]], "symbols": ["Ni", "Ni", "Ni", "Ni", "Ni", "Ni", "Sb", "Zn"], "fractional_positions": [[0.0, 0.0, 0.83], [0.5, 0.5, 0.17], [0.0, 0.25, 0.333], [0.5, 0.25, 0.667], [0.0, 0.75, 0.333], [0.5, 0.75, 0.667], [0.0, 0.5, 0.83], [0.5, 0.0, 0.17]]}, "structure_after_relaxing": {"cell_angstrom": [[4.1468, 0.0, 0.0], [0.0, 5.1853, 0.0], [0.0, 0.0, 4.3687]], "symbols": ["Ni", "Ni", "Ni", "Ni", "Ni", "Ni", "Sb", "Zn"], "fractional_positions": [[0.0, 0.0, 0.81907], [0.5, 0.5, 0.19363], [0.0, 0.24354, 0.3252], [0.5, 0.23983, 0.67006], [0.0, 0.75646, 0.3252], [0.5, 0.76017, 0.67006], [0.0, 0.5, 0.82456], [0.5, 0.0, 0.17223]]}, "additives_sites": "One ordered arrangement, the lowest that the learned potential PET-MAD found on relaxing candidates. It also gave the starting volume.", "moments_from_a_parallel_start_bohr_magnetons": [-0.0, 0.17, 0.05, 0.06, 0.05, 0.06, -0.0, -0.0], "unused_percentage": "Where the design's additive is \"none\", nothing is added, and the percentage beside it has no effect.", "run_times": ["search of arrangements with the learned potential PET-MAD (24 atoms): 46 s on 16 vCPUs (AMD EPYC).", "r²SCAN relaxation of the cell, 2 runs (8 atoms): 1,497 to 1,940 s each on 16 vCPUs (Intel Xeon)."]}